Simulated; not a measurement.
{"formula": "Nb3V2Mo", "space_group": "Cmmm", "property": "magnetic ground state among collinear orders", "method": {"name": "r²SCAN", "program": "dft", "known_error": "On metals of V to Ni other than oxides and halides in our tests, it told rightly whether a magnet has a net moment or is an antiferromagnet in 82 of 96, made strong magnets' net moments 14% too large on average, and gave moments to 13 of 22 that have no magnetic order. Its competing phases and elements may have used any of our builds. Put on one zero, their energies agreed within 0.13 meV per atom in nine of ten, but about one magnetic run in fifty ended in another state."}, "notes": ["The moments are spins alone, and a site's is that within a sphere whose radius is about 0.4 of its atom's shortest bond.", "A label such as Nb1 counts that element's sites, in the structure's order.", "Plain r²SCAN's moments in the antiferromagnetic metals that we tested were about right where the measured ones are large, but 1 to 2 μB too high where those are about 2 μB or less. Plain r²SCAN also gives moments, small or large, to many metals that have no magnetic order.", "r²SCAN's large moments on V made several metals' volumes over 5% too large in our tests."], "caution": "Some of these results are doubtful; see the notes after them.", "values": {"magnetic_order": "antiferromagnetic", "kind_of_order_is_decided_in_this_method": true, "net_moment_μB_per_formula_unit": 0.0, "site_moments_μB": {"Nb1": [0.15, -0.15, 0.05, -0.05], "Nb2": [0.1, -0.1], "V1": [1.54, -1.54], "V2": [1.34, -1.34], "V3": [1.16, -1.16], "Mo": [0.04, -0.04]}, "list_of_orders": [{"order": "the ground state's order (spins opposed in all of the V1–V3 pairs at 3.18 Å, half of the V1–V2 pairs at 3.19 Å and none of the V3–V3 pairs at 3.20 Å)", "energy_meV_per_magnetic_atom": -27}, {"order": "spins opposed in all of the V1–V3 pairs at 3.18 Å, all of the V1–V2 pairs at 3.19 Å and all of the V3–V3 pairs at 3.20 Å", "energy_meV_per_magnetic_atom": -23}, {"order": "spins opposed in all of the V1–V3 pairs at 3.18 Å, half of the V1–V2 pairs at 3.19 Å and all of the V3–V3 pairs at 3.20 Å", "energy_meV_per_magnetic_atom": -23}, {"order": "parallel spins (0.8 to 1.4 μB on V)", "energy_meV_per_magnetic_atom": 0}]}, "structure": {"cell": {"a": 4.505, "b": 13.602, "c": 6.393}, "sites": [["Nb", "4k", 0, 0, 0.2519], ["Nb", "8n", 0, 0.3322, 0.2511], ["V", "2b", 0.5, 0, 0], ["V", "2c", 0.5, 0, 0.5], ["V", "4i", 0, 0.1676, 0], ["Mo", "4j", 0, 0.1646, 0.5]], "relaxed_in": "r²SCAN", "starting_structure": "a calculated one from the Alexandria database"}, "ground_state": {"method": "r²SCAN", "program": "dft", "energy_above_hull_meV_per_atom": 55}, "notes_on_the_results": {"notes": ["By their coarse meshes of k-points, the list's energies can be several meV off.", "Spins are parallel out to 3.18 Å, and opposed in half of the V1–V2 pairs at 3.20 Å and in all of the V1–V3 pairs at 3.20 Å.", "This is the lowest state found from 22 collinear starts. The list's distances and energies, per V, are from rougher runs with fewer k-points, on the structure relaxed from parallel spins. With the two compared states relaxed and with the full k-points, this state lies 30 meV per V below parallel spins. The list leaves out further states, from −20 up.", "In its magnetic order, a distortion shifts atoms by up to 0.01 Å, which is averaged out in the structure that is given."]}}